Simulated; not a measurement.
{"formula": "Cs3Dy2US6", "space_group": "C2/m", "property": "magnetic ground state among collinear orders", "method": {"name": "r²SCAN+rVV10", "program": "our DFT code", "known_error": "On compounds of Ce, Yb and the actinides in our tests, it told rightly whether a magnet has a net moment or is an antiferromagnet in 29 of 41, and gave moments to 30 of 43 that have no magnetic order. Its competing phases and elements may have used any of our builds. Put on one zero, their energies agreed within 0.13 meV per atom in nine of ten, but about one magnetic run in fifty ended in another state."}, "notes": ["The moments are spins alone, and a site's is that within a sphere whose radius is about 0.4 of its atom's shortest bond.", "The values with spin–orbit coupling rest on a further run, with no atom moved and the spins started along c. All the others leave it out. That run, and the one without it on the same k-points, are VASP's in r²SCAN, since our DFT code can't add it with our PAW files that hold 4f electrons in the core. VASP's hold them there too. A small change in an actinide's spin doesn't show that the coupling matters little.", "The polarisation is averaged over about 0.1 eV.", "Dy is calculated as trivalent, with its 4f electrons held in the core, so their moment and levels are left out. Its PAW file is pslibrary's, regenerated with an added f projector that was set by agreement with VASP.", "A partly filled 5f shell has several states in r²SCAN, and a calculation can end in one that is up to 0.1 eV per atom above the lowest, with another gap and another ranking of the magnetic orders.", "The moments on uranium are the spins alone, without the orbital moment, which opposes the spin and is usually as large or larger. The real moments on uranium, and their order, may be quite different, or they may vanish.", "The ground state's values with spin–orbit coupling are our DFT code's without it, plus the changes that VASP finds in r²SCAN, since our DFT code can't add it with our PAW files that hold 4f electrons in the core.", "r²SCAN+rVV10 can give a metal moments that are too large, or that the real one lacks, and can choose the wrong order."], "caution": "Some of these results are doubtful; see the notes after them.", "structure": {"cell": {"a": 7.098, "b": 12.294, "c": 8.369, "beta": 106.42}, "sites": [["Cs", "2a", 0, 0, 0], ["Cs", "4g", 0, 0.3338, 0], ["Dy", "4h", 0, 0.1667, 0.5], ["U", "2d", 0, 0.5, 0.5], ["S", "4i", 0.221, 0, 0.6839], ["S", "8j", 0.2315, 0.3299, 0.6842]], "relaxed_in": "r²SCAN+rVV10", "starting_structure": "a calculated one from the Alexandria database"}, "values": {"magnetic_order_without_4f_moments": "ferromagnetic", "kind_of_order_is_decided_in_this_method": false, "net_moment_without_4f_moments_μB_per_formula_unit": 3.0, "magnetisation_without_4f_moments_T": 0.1, "site_moments_without_4f_moments_μB": {"U": 2.59}, "with_spin_orbit": {"sizes_of_spin_moments_without_4f_moments_μB": {"U": 2.43}, "net_spin_moment_without_4f_moments_μB_per_formula_unit": 2.9}, "without_it_on_the_same_k_points": {"sizes_of_spin_moments_without_4f_moments_μB": {"U": 2.57}, "net_spin_moment_without_4f_moments_μB_per_formula_unit": 3.0}, "list_of_orders": [{"order": "spins opposed in 2/3 of the U–U pairs at 7.10 Å and none at 8.37 Å", "energy_meV_per_magnetic_atom": -0.1}, {"order": "parallel spins", "energy_meV_per_magnetic_atom": 0}, {"order": "spins opposed in 2/3 of the U–U pairs at 7.10 Å and all at 8.37 Å", "energy_meV_per_magnetic_atom": 0.4}, {"order": "spins opposed in none of the U–U pairs at 7.10 Å and all at 8.37 Å", "energy_meV_per_magnetic_atom": 0.6}]}, "ground_state": {"method": "r²SCAN+rVV10", "program": "our DFT code", "energy_above_hull_meV_per_atom": 7}, "notes_on_the_results": {"notes": ["By their coarse meshes of k-points, the list's energies can be several meV off.", "The magnetic order is undecided, since the lowest states are too close to rank with confidence. One of them has opposed spins and no net moment, and the values are for another.", "This is the lowest state found from seven collinear starts. The list's distances and energies, per U, are from rougher runs with fewer k-points, on the structure relaxed from parallel spins. With the full k-points, and relaxed only where that promised a gain, the best other state lies 0.3 meV per U higher. The list leaves out further states, from +5.2 up.", "The minority spin has a gap of 2.66 eV, with the Fermi level within 0.05 eV of its upper edge. r²SCAN puts the filled 5f levels of uranium too high and the empty ones too low, which can close a gap, and then makes its magnetic order and spin polarisation unreliable.", "The ground state's bands, in r²SCAN+rVV10, touch or overlap only slightly, and that functional can close a real gap."]}}